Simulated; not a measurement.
{"formula": "C11H10O2", "space_group": "P-1", "property": "orbital make-up of the electronic states", "method": {"name": "r²SCAN+rVV10, with Löwdin's projections of the states", "program": "our DFT code", "known_error": "In our tests on 61 crystals, our DFT code and VASP agreed within 0.05 eV on a centre and 1 point on a share nine times in ten, but another choice of orbitals often changes a share by 10 to 60% of itself, and typically moves a centre by 0.1 eV, or by 0.3 for an early metal's d and 0.7 for a metal's p."}, "notes": ["Our DFT code projects the states on free atoms' orbitals, made orthogonal by Löwdin's method, and our own script averages over energy, so counts and shares are approximate.", "A shell's centre is the mean energy of the middle 80% of its filled states, over all its element's atoms, and its marks are the means around their 10% and 90% points. Its count includes its share of the bonds, so a formally empty shell has one too.", "What a shell has below the lowest energy that is counted, as in the 2s bands of N, O and F, is left out, so its count can be short.", "Energies are from the valence-band top, and states are counted down to −12 eV. A shell may have gaps between its marks, so its centre is a mean and needn't be a level. Weight in a distant band can pull a mark far out, and the centre too.", "The shares of the highest filled and the lowest empty state are means over any states that are degenerate with them. Those within 0.3 eV can differ, since a flatter band nearby can outweigh that state.", "The rest of the states lies in shells that aren't named, such as most elements' outer s, or in no orbital, as between the atoms.", "The remaining notes are on the crystal's structure and ground state.", "In a crystal of molecules, the gap in r²SCAN+rVV10 was typically 35 to 45% narrower than by G₀W₀ in our tests."], "values": {"filled_shells": {"C 2p": {"electrons_per_atom": 2.7, "centre_eV": -5.0, "lower_mark_eV": -9.2, "upper_mark_eV": -1.4}, "H 1s": {"electrons_per_atom": 0.7, "centre_eV": -5.35, "lower_mark_eV": -9.4, "upper_mark_eV": -3.2}, "O 2p": {"electrons_per_atom": 4.5, "centre_eV": -4.4, "lower_mark_eV": -9.1, "upper_mark_eV": -1.2}}, "shares_within_0.3_eV_of_the_valence_band_top_percent": {"C 2p": 78, "O 2p": 19, "H 1s": 1, "the rest": 1}, "shares_within_0.3_eV_of_the_conduction_band_bottom_percent": {"C 2p": 79, "O 2p": 13, "H 1s": 4, "the rest": 3}, "shares_of_the_highest_filled_state_percent": {"C 2p": 78, "O 2p": 20, "H 1s": 1, "the rest": 1}, "shares_of_the_lowest_empty_state_percent": {"C 2p": 77, "O 2p": 15, "H 1s": 5, "the rest": 3}}, "structure": {"cell": {"a": 6.716, "b": 7.186, "c": 9.749, "alpha": 96, "beta": 106.78, "gamma": 109.45}, "sites": [["C", "2i", 0.0046, 0.2368, 0.3994], ["C", "2i", 0.1012, 0.8698, 0.7592], ["C", "2i", 0.1058, 0.7609, 0.8687], ["C", "2i", 0.1967, 0.0825, 0.8], ["C", "2i", 0.205, 0.8625, 0.0155], ["C", "2i", 0.2937, 0.182, 0.9458], ["C", "2i", 0.2915, 0.8294, 0.2656], ["C", "2i", 0.3016, 0.0742, 0.0582], ["C", "2i", 0.3942, 0.0453, 0.3103], ["C", "2i", 0.4011, 0.1668, 0.2124], ["C", "2i", 0.4903, 0.6089, 0.7358], ["H", "2i", 0.029, 0.5969, 0.8413], ["H", "2i", 0.0795, 0.4, 0.4116], ["H", "2i", 0.1191, 0.796, 0.5448], ["H", "2i", 0.1363, 0.1856, 0.4559], ["H", "2i", 0.1918, 0.1687, 0.7148], ["H", "2i", 0.3635, 0.3461, 0.9753], ["H", "2i", 0.3486, 0.5491, 0.7744], ["H", "2i", 0.3915, 0.463, 0.222], ["H", "2i", 0.4282, 0.5659, 0.6163], ["H", "2i", 0.4694, 0.1096, 0.4274], ["O", "2i", 0.2027, 0.7453, 0.1167], ["O", "2i", 0.2749, 0.7105, 0.3463]], "relaxed_in": "r²SCAN+rVV10", "starting_structure": "a measured one from the Crystallography Open Database"}, "ground_state": {"method": "r²SCAN+rVV10", "program": "our DFT code", "energy_above_hull_meV_per_atom": 159, "magnetic_order": "none"}, "notes_on_the_results": {"notes": ["The remaining notes are on the crystal's structure and ground state.", "Its volume ends 8% smaller than in the measured structure from which it began. The calculation leaves out thermal and zero-point expansion."]}, "run_times": {"this_property": ["Our DFT code, r²SCAN+rVV10 single point with density of states (46 atoms, 60 k-points, 540-point k-mesh for the density of states): 2.5 min on 16 vCPUs (Intel Xeon)."]}}